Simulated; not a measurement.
{"formula": "Sr2CaPd3Sb4", "space_group": "P-4m2", "property": "relaxed structure and formation energy", "method": {"name": "r²SCAN+rVV10", "program": "dft"}, "notes": ["A learned potential took the relaxation's first steps, and DFT finished it. No distortion of lower symmetry was looked for, except any that an order of spins or orbitals brings, so the crystal may be unstable against one.", "The values with spin–orbit coupling rest on a further run, with no atom moved. All the others leave it out.", "The hull is built from a list of measured and predicted phases of these elements, in the same method. Most of those were relaxed by a learned potential and then loosely by DFT, which in a few left the potential's cell as it was.", "In our tests the cohesive energies of 22 transition metals missed by 0.4 eV per atom on average, and a compound carries its elements' errors in proportion.", "The states at the Fermi level are averaged over about 0.1 eV.", "A label such as Pd1 counts that element's sites, in the structure's order.", "Our list of phases has no other structure of this formula, so none was compared."], "structure": {"cell": {"a": 4.609, "c": 11.885}, "sites": [["Sr", "2g", 0, 0.5, 0.2656], ["Ca", "1a", 0, 0, 0], ["Pd", "1b", 0.5, 0.5, 0], ["Pd", "2g", 0, 0.5, 0.6186], ["Sb", "1c", 0.5, 0.5, 0.5], ["Sb", "1d", 0, 0, 0.5], ["Sb", "2g", 0, 0.5, 0.843]], "relaxed_in": "r²SCAN+rVV10", "before_relaxation": {"source": "a calculated one from the Alexandria database", "space_group": "P-4m2", "cell": {"a": 4.648, "c": 12.041}, "sites": [["Sr", "2g", 0, 0.5, 0.2643], ["Ca", "1a", 0, 0, 0], ["Pd", "1b", 0.5, 0.5, 0], ["Pd", "2g", 0, 0.5, 0.6205], ["Sb", "1c", 0.5, 0.5, 0.5], ["Sb", "1d", 0, 0, 0.5], ["Sb", "2g", 0, 0.5, 0.8438]]}}, "values": {"formation_energy_eV_per_atom": -0.861, "energy_above_hull_meV_per_atom": 89, "cohesive_energy_eV_per_atom": 3.92, "band_gap_eV": 0.0, "states_at_fermi_level_per_eV_per_atom": 0.47, "unenhanced_sommerfeld_coefficient_mJ_per_K2_per_mol_of_atoms": 1.11, "density_g_per_cm3": 6.72, "volume_Å3_per_atom": 25.25, "magnetic_order": "none", "formation_energy_with_spin_orbit_eV_per_atom": -0.858, "band_gap_with_spin_orbit_eV": 0.0, "states_at_fermi_level_with_spin_orbit_per_eV_per_atom": 0.47, "dimensions_of_bonding": 3, "is_polar": false, "nearest_neighbours_Å": {"Pd–Sb": 2.67, "Ca–Sb": 2.97, "Sr–Sb": 3.51}, "neighbours": {"Sr": "8 Sb (4 at 3.51 and 4 at 3.62 Å), 6 Pd (4 at 3.54 and 2 at 3.91 Å) and 2 Ca at 3.91 Å", "Ca": "4 Sb at 2.97 Å, 4 Pd at 3.26 Å and 4 Sr at 3.91 Å", "Pd1": "4 Sb at 2.97 Å, 4 Ca at 3.26 Å and 4 Sr at 3.91 Å", "Pd2": "5 Sb (1 at 2.67 and 4 at 2.70 Å) and 4 Sr at 3.54 Å", "Sb1 and Sb2": "4 Pd at 2.70 Å, 4 Sb at 3.26 Å and 4 Sr at 3.62 Å [distorted cuboctahedron]", "Sb3": "3 Pd (1 at 2.67 and 2 at 2.97 Å), 2 Ca at 2.97 Å and 4 Sr at 3.51 Å"}, "lowest_mixture_of_other_formulas": [{"formula": "SrPd2Sb2", "space_group": "P4/nmm", "share_of_atoms": 0.5, "formation_energy_eV_per_atom": -0.828, "structure_is_from": "the Materials Project"}, {"formula": "CaPdSb", "space_group": "Pnma", "share_of_atoms": 0.3, "formation_energy_eV_per_atom": -1.013, "structure_is_from": "the Materials Project"}, {"formula": "SrSb", "space_group": "P-62m", "share_of_atoms": 0.2, "formation_energy_eV_per_atom": -1.161, "structure_is_by_analogy": true}], "energy_above_that_mixture_meV_per_atom": 89}, "notes_on_the_results": {"notes": ["The formation energy is relative to fcc Sr (ferromagnetic in r²SCAN+rVV10, unlike the real metal; the moments lower that metal by about 8 meV per Sr atom), fcc Ca, fcc Pd (ferromagnetic in r²SCAN+rVV10, unlike the real metal; the moments lower that metal by about 10 meV per Pd atom) and rhombohedral Sb.", "No lower state came from starting with parallel or opposed spins."], "on_the_method": {"known_error": "On compounds with a large volume per atom in our tests, it missed measured formation enthalpies by 0.06 eV per atom and volumes by 1.7% on average. Its competing phases and elements may have used any of our builds. Put on one zero, their energies agreed within 0.13 meV per atom in nine of ten, but about one magnetic run in fifty ended in another state."}}, "run_times": {"relaxation_and_ground_state": ["The learned potential PET-MAD, first guess at the structure, which DFT may not use (10 atoms): 18 s on 4 vCPUs (AMD EPYC).", "r²SCAN+rVV10 single point, 7 runs (10 atoms): from 17 s (128 k-points, light settings) to 43 s (384 k-points) on 4 vCPUs (AMD EPYC), summing to 3.2 min.", "r²SCAN+rVV10 single point, 4 runs (spin-polarised, light settings): from 12 s (10 atoms, 128 k-points) to 24 s (20 atoms, 64 k-points) on 16 vCPUs (AMD EPYC), summing to 63 s.", "r²SCAN+rVV10 relaxation (10 atoms, 144 k-points, 5 steps): 13 s on 16 vCPUs (AMD EPYC).", "r²SCAN+rVV10 single point with band energies (10 atoms, 196 k-points, bands at 101 k-points): 20 s on 16 vCPUs (AMD EPYC).", "r²SCAN+rVV10 single point with density of states (10 atoms, 147 k-points, 1,176-point k-mesh for the density of states): 16 s on 16 vCPUs (AMD EPYC).", "r²SCAN+rVV10+SOC single point with density of states (10 atoms, 147 k-points, 1,176-point k-mesh for the density of states): 66 s on 16 vCPUs (AMD EPYC).", "Together these used 62 vCPU-minutes."]}}